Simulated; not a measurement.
{"formula": "La2ONAt", "space_group": "C2/m", "property": "electric field gradients and quadrupole couplings", "method": {"name": "r²SCAN+rVV10", "program": "dft", "known_error": "In our tests on 74 crystals, 83 quadrupole couplings of various elements lay typically 10% from the measured ones, and within 25% four times in five, though small ones can be far off."}, "notes": ["The gradients are for atoms at rest. Vzz is the tensor's principal value of largest size. A coupling is the size of eQVzz/h, for the isotope's tabulated quadrupole moment Q (Stone, IAEA, INDC(NDS)-0833, 2021). A site's number counts its element's sites in the structure's order.", "Spin–orbit coupling is left out, which can move the gradients at and beside At. In our tests it moved some heavy elements' by next to nothing, and Bi's in Bi₂Se₃ by over half.", "We haven't compared a gradient at At with measurement, so the known error doesn't cover it.", "The remaining notes are on the crystal's structure and ground state.", "Nearly all the compounds of At from which the hull is built are copies of like elements' compounds, so a missing competing phase is likelier than usual.", "Spin–orbit coupling, left out unless a result names it, is strong in At. In our r²SCAN tests it raised four astatides' formation energies by 0.2 eV per At atom, lowered KAtF₄'s by as much, and narrowed the astatides' gaps by up to 0.9 eV.", "The gap in r²SCAN+rVV10 is typically 20 to 30% too narrow, by our tests."], "caution": "Some of these results are doubtful; see the notes after them.", "values": {"sites": {"La1": {"Vzz_1e21_V_per_m2": -18.8, "asymmetry": 0.99, "isotope": "139La", "quadrupole_coupling_size_MHz": 93.8, "highest_NQR_line_MHz": 18.0}, "La2": {"Vzz_1e21_V_per_m2": -17.6, "asymmetry": 0.4, "isotope": "139La", "quadrupole_coupling_size_MHz": 87.7, "highest_NQR_line_MHz": 18.5}, "O": {"Vzz_1e21_V_per_m2": 1.2, "asymmetry": 0.41, "isotope": "17O", "quadrupole_coupling_size_MHz": 0.74, "highest_NQR_line_MHz": 0.215}, "N": {"Vzz_1e21_V_per_m2": -0.6, "asymmetry": 0.14, "Vzz_axis": "at 62° to its shortest bond (to La)", "isotope": "14N", "quadrupole_coupling_size_MHz": 0.296, "highest_NQR_line_MHz": 0.232}, "At": {"Vzz_1e21_V_per_m2": 14.2, "asymmetry": 0.74}}}, "structure": {"cell": {"a": 13.372, "b": 4.116, "c": 10.217, "beta": 118.44}, "sites": [["La", "4i", 0.0214, 0, 0.2781], ["La", "4i", 0.3482, 0, 0.9507], ["O", "4i", 0.1531, 0, 0.9344], ["N", "4i", 0.4659, 0, 0.8258], ["At", "4i", 0.3282, 0, 0.3752]], "relaxed_in": "r²SCAN+rVV10", "starting_structure": "a guess, made by putting other elements into another crystal's structure, with its cell estimated from like compounds, by learned potentials and a fit to DFT's volumes"}, "ground_state": {"method": "r²SCAN+rVV10", "program": "dft", "energy_above_hull_meV_per_atom": 0, "magnetic_order": "none"}, "notes_on_the_results": {"notes": ["By Löwdin's projections, N's p orbital along the axis of Vzz holds 1.39 electrons, and the two across it 1.36 each on average. These counts move charge from anions to cations, so they compare only between sites with like neighbours, and to about 0.03 electron. In our tests an imbalance of under 0.2 electron followed the gradient poorly.", "Where the asymmetry is near 1, Vzz's sign and axis say little."]}, "run_times": {"this_property": ["r²SCAN+rVV10 single point with electric field gradients (10 atoms, 144 k-points): 37 s on 4 vCPUs (Intel Xeon).", "r²SCAN+rVV10 single point (10 atoms, 144 k-points): 52 s on 4 vCPUs (Intel Xeon).", "Together these used 5.9 vCPU-minutes."]}}